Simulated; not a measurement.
{"film": "amorphous InGaZnO₄ of low density (4.75 g/cm³)", "defect": "two H in an oxygen vacancy", "method": "Plane-wave PAW DFT in VASP 6.6.1, with the potentials In_d, Ga_d_GW, Zn, O and H, at 450 eV, in a periodic amorphous cell of about 72 metal atoms, made self-consistent at the one k-point (¼, ¼, ¼). Each run begins with a rough one in PBEsol, which in a charged cell gives a BRMIX warning, as it starts from neutral atoms. Every run is a single point at a structure that r²SCAN relaxed in our DFT code, in a cell that a learned potential had quenched. A defect's structure is a minimum from a search about one site. It needn't be the lowest there, nor its charge the stable one. The cell has one defect for about 100 O, and a uniform background cancels any charge. Its O are matched to the perfect film's by the least movement, which also names any vacant site, and a distance from the defect is from the nearest of that site and its H. r²SCAN and LAK are meta-GGAs, and HSE06 is a screened hybrid. A shift is a core electron's binding energy, as XPS sees it, less its element's mean in the perfect cell. An initial-state shift has no hole, and is that of the depth of r²SCAN's 1s level, for the metals too. A shift with the hole comes from the cost in total energy of taking an electron from one atom's O 1s, In 3d, Ga 2p or Zn 2p shell and out of the cell, while the valence electrons relax, without spin, and the atoms and the other core electrons are held. That cost less the 1s level's depth is set against its mean over eight O, or two atoms of that metal, drawn at random from the perfect cell, and the difference is added to the initial-state shift. A defect's cell is aligned with the perfect one on the levels of the half of the atoms that lie furthest from the defect. The atoms described are any hydroxyl's O, the nearest metal to any H on metal and, where electrons are trapped, the nearby metal or pair of metals whose spheres gain most s electrons in r²SCAN. Beside an H, those must also match the metals that hold the electrons in our DFT code. If that leaves no O or no metal, the most changed one is added, which is that within 4 Å whose 1s level the defect moves most, up or down. In, Ga and Zn count as bonded to O within 2.65, 2.35 and 2.5 Å, and to H within 2.45, 2.2 and 2.25, and H to O within 1.3.", "film's_making": "The film is modelled by 8 cubic, periodic and stoichiometric cells of 168 atoms, with no surface and no hydrogen of their own. A learned potential cooled each from a melt, at 10 K/ps from 1,900 to 700 K, in a swollen box that it then released, which left it less dense, with wider voids. r²SCAN relaxed the cells to zero pressure, though a cube keeps a shear stress of about 1 GPa, and aged them: it put a vacancy (neutral, and +2) or a proton at each O, or a hydride beside each metal atom, relaxed, undid that and relaxed again, and kept any form that was over 0.04 eV lower with no O–O or metal–metal bond. A wider search can still find lower ones. A sputtered or ALD film isn't made so, and its structure may differ.", "known_errors": "An initial-state shift can have the wrong sign beside a defect: in our first 450 or so defects, r²SCAN's hole added 0.4 to 1.0 eV at a hydroxyl, and took 0.3 to 1.0 eV from a metal with trapped electrons, 0.2 ± 0.1 from a hydride's metal and 0.1 ± 0.2 from an O beside a vacancy. Beside a charged defect that was alone, with no free carriers, the shifts would be roughly 0.2 eV higher for each positive charge and lower for each negative one, which can be 100% of them, and that isn't added. The few drawn atoms leave the zero of the shifts with a hole unsure by about 0.04 eV, or 8% of a shift of 0.5 eV. In five defects' cells, a cutoff of 600 eV or four k-points moved r²SCAN's shifts by at most 0.01 eV, or 2% of their mean size. Between gases, such shifts were within about 5% of those of PySCF with all electrons, though each metal had only two or three gases. No larger cell was tried, and no second code has repeated a film.", "lab_check": "Against hydroxyls' measured O 1s shifts in eight crystalline hydroxides and oxyhydroxides, r²SCAN's were 14% (0.16 eV) off on average, mostly too small, which passes our bar of 25%. LAK's and HSE06's were 12% off. In amorphous InGaZnO₄, ZnGa₂O₄ and ZnAl₂O₄, seven separations of O 1s from a metal's line, less the same in that metal's own oxide, were 92% (0.23 eV) off in r²SCAN, which misses that bar, though the sources themselves scatter by 0.1 to 0.3 eV. The shifts of metal–metal bonds in GaSe and InSe had the right sign and were 33% too small, but are too few for a test. No shift at a vacancy or a hydride was checked.", "series": "XPS shifts: pairs of H in oxygen vacancies in amorphous InGaZnO₄ of low density (4.75 g/cm³)", "cell": {"name": "cell 6, site 102", "atoms_with_no_defect": "In24 Ga24 Zn24 O96", "side_Å": 13.84, "film's_density_g/cm³": 4.75}, "charge": "0", "hydrogen_is": "two H on metals", "metals_about_the_vacant_site_in_the_perfect_film": "In2GaZn", "atoms_within_4_Å_of_the_defect_or_described_below,_by_their_numbers_in_this_cell,_xyz_in_Å": "the vacant site: 0.77 0.36 -0.38; H 167: 0.00 0.00 0.00; H 168: 1.44 1.62 -0.34; Ga 34: 2.72 1.48 -1.18; Zn 54: -0.04 1.53 1.01; In 15: -1.04 -1.02 -1.36; In 1: 0.66 -1.32 1.45; O 75: -0.83 2.57 -0.56; O 141: -0.78 -2.39 0.27; O 120: 4.14 1.21 0.00; O 72: 1.34 0.68 2.33; O 110: 2.66 -1.26 0.86; O 139: 3.02 3.01 -2.19; O 107: -1.53 1.08 2.27; O 78: -2.92 -0.53 -0.20; O 130: 3.07 0.03 -2.29; O 77: 0.35 -1.39 -2.94; O 154: -1.60 0.59 -2.64; In 11: 3.37 0.53 1.90; Ga 40: -0.95 2.32 -2.35; O 122: -0.01 3.44 1.88; Zn 63: 1.93 3.70 2.16; O 135: 1.86 4.78 0.46; In 4: -0.15 4.49 0.01; Zn 51: -3.16 0.51 1.35; O 153: 3.58 2.68 2.24; Zn 65: 3.81 -1.44 -0.64; O 73: 0.32 2.23 -3.75; Zn 48: -2.62 -2.55 0.44; O 90: -0.03 -1.43 3.42; In 6: 3.02 4.94 -1.23; Zn 69: 2.09 3.16 -3.89; In 8: 2.28 -1.74 -3.35; O 80: -0.06 4.84 -2.10", "atoms": [{"line": "O 1s of atom 139", "is": "the most changed O within 4 Å", "neighbours_(and_how_many_O_each_metal_has)": "Ga at 1.86 Å (3 O), Zn at 1.95 Å (4 O), In at 2.16 Å (5 O)", "from_the_defect_Å": 2.8, "in_the_perfect_film": "Ga at 1.85 Å (4 O), Zn at 1.96 Å (4 O), In at 2.13 Å (5 O)", "moved_from_there_Å": 0.73, "initial-state_shift_in_r²SCAN_eV": 0.06, "of_which_the_change_from_the_perfect_film_eV": 0.21, "shift_with_the_hole_eV": {"r²SCAN": 0.02, "LAK": 0.04, "HSE06": 0.02}}, {"line": "Zn 2p of atom 54", "is": "the nearest metal to an H on metal", "neighbours": "O at 2.01, 2.04, 2.10 and 2.10 Å; H at 1.84 and 2.00 Å; nearest metal In at 2.97 Å", "from_the_defect_Å": 1.84, "in_the_perfect_film": "O at 1.98, 2.01, 2.06, 2.06 and 2.22 Å; nearest metal In at 2.98 Å", "moved_from_there_Å": 0.07, "initial-state_shift_in_r²SCAN_eV": 0.05, "of_which_the_change_from_the_perfect_film_eV": 0.33, "shift_with_the_hole_eV": {"r²SCAN": -0.17, "LAK": -0.13, "HSE06": -0.2}}, {"line": "Ga 2p of atom 34", "is": "the nearest metal to an H on metal", "neighbours": "O at 1.86, 1.86 and 1.86 Å; H at 1.54 Å; nearest metal Zn at 3.16 Å", "from_the_defect_Å": 1.54, "in_the_perfect_film": "O at 1.85, 1.85, 1.88 and 1.88 Å; nearest metal Zn at 3.20 Å", "moved_from_there_Å": 0.54, "initial-state_shift_in_r²SCAN_eV": -0.02, "of_which_the_change_from_the_perfect_film_eV": -0.08, "shift_with_the_hole_eV": {"r²SCAN": -0.24, "LAK": -0.22, "HSE06": -0.25}}], "other_atoms_within_4_Å": {"columns": "the atom (and its neighbours), its distance from the defect in Å, its initial-state shift in r²SCAN, and the change in that from the perfect film, in eV", "rows": ["In 15 (5 O and 1 H, was 6 O) 2.00 -0.08 0.13", "In 1 (4 O and 1 H, was 5 O) 2.07 0.19 0.21", "O 75 (InGaZn) 2.47 -0.46 0.12", "O 141 (In2Zn) 2.53 -0.14 -0.11", "O 120 (InGa3, was InGa2) 2.75 -0.11 -0.18", "O 72 (In2Zn2) 2.77 -0.45 0.07", "O 110 (In2Zn) 2.78 -0.53 0.05", "O 107 (InZn3) 2.94 -0.25 -0.01", "O 78 (In2Zn2) 2.98 -0.07 0.13", "O 130 (In2GaZn) 3.00 0.05 0.09", "O 77 (In3) 3.12 0.03 0.10", "O 154 (In2Ga, was In3Ga) 3.15 -0.30 -0.05", "In 11 (5 O) 3.15 -0.46 -0.02", "Ga 40 (4 O) 3.20 -0.22 0.02", "O 122 (In2Zn2) 3.22 -0.20 -0.01", "Zn 63 (4 O) 3.29 -0.22 0.00", "O 135 (In2Zn) 3.29 -0.31 0.07", "In 4 (5 O) 3.30 -0.25 0.01", "Zn 51 (4 O) 3.47 -0.34 0.01", "O 153 (InGaZn) 3.52 -0.35 -0.08", "Zn 65 (4 O) 3.54 -0.21 -0.27", "O 73 (InGaZn2) 3.64 0.13 0.11", "Zn 48 (3 O) 3.68 0.77 0.20", "O 90 (InZn2) 3.71 -0.44 0.14", "In 6 (5 O) 3.79 -0.01 0.08", "Zn 69 (4 O) 3.93 -0.39 0.03", "In 8 (5 O) 3.93 0.22 0.06", "O 80 (In3) 3.97 -0.25 0.06"]}, "initial-state_shifts_in_r²SCAN_of_the_cell's_95_O": {"mean_change_from_the_perfect_film_of_the_17_within_4_Å_eV": 0.04, "greatest_eV": {"here": 0.84, "at_the_same_sites_in_the_perfect_film": 1.05}, "number_over_+0.8_eV": {"here": 3, "at_the_same_sites_in_the_perfect_film": 2}}, "mean_seconds_for_one_hole_on_16_vCPUs,_with_the_last_two_starting_from_r²SCAN's_orbitals": {"the start in PBEsol": 310, "r²SCAN": 515, "LAK": 606, "HSE06": 2960}, "run_times": ["r²SCAN ground state, with core levels and field gradients, in VASP, 2 runs (168 to 169 atoms): 967 to 1,453 s each on 16 vCPUs (Intel Xeon).", "single points with a core hole in r²SCAN, then LAK, then HSE06, in VASP, 3 runs (169 atoms): 3,132 to 5,116 s each on 16 vCPUs (AMD EPYC).", "LAK ground state, with core levels and field gradients, in VASP (169 atoms): 930 s on 16 vCPUs (AMD EPYC).", "HSE06 ground state, with core levels and field gradients, in VASP (169 atoms): 3,130 s on 16 vCPUs (AMD EPYC)."]}